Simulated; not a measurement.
{"formula": "ZrSe2", "space_group": "P-3m1", "property": "the optical frequencies, with the atoms that move in each", "method": {"name": "lattice dynamics at Γ, starting from the crystal as relaxed in r²SCAN+rVV10", "program": "our DFT code", "run_in": "r²SCAN+rVV10", "as_run": ["Our DFT code calculated the vibrations at Γ from displacements in r²SCAN+rVV10, for the relaxed crystal."], "in_general": "The harmonic frequencies at the zone centre of the primitive cell are calculated in the ground state's own method and magnetic order, for a metal or an insulator. They leave out the longitudinal shift, anharmonicity and the rest of the zone, so they can't show that a crystal is stable. Against 15 or more crystals' measurements, r²SCAN's and HSE06's highest frequency was typically 2 or 3% off, more if soft. Our DFT code gives the force constants, or VASP the forces on displaced atoms, from which our own scripts take them. The scripts impose the crystal's symmetry and the acoustic sum rule, and find the modes."}, "notes": ["Our DFT code calculated the vibrations at Γ from displacements in r²SCAN+rVV10, for the relaxed crystal."], "structure": {"cell": {"a": 3.788, "c": 6.183}, "sites": [["Zr", "1a", 0, 0, 0], ["Se", "2d", "1/3", "2/3", 0.2537]], "relaxed_in": "r²SCAN+rVV10", "starting_structure": "a calculated one from the Materials Project"}, "values": {"lowest_optical_vibration_at_Γ_in_cm⁻¹": 113, "highest_vibration_at_Γ_without_the_longitudinal_shift_in_cm⁻¹": 251}, "notes_on_the_results": {"notes": ["Optical vibrations at Γ in cm⁻¹, each with the element that has the largest share of its kinetic energy: 113 (×2, 63% Zr), 149 (×2, 100% Se), 195 (100% Se), 251 (63% Zr). In a polar crystal these are the transverse frequencies.", "Each element's frequency in cm⁻¹, if one of its atoms moved in every primitive cell, all in step, with the other atoms held, as a root mean square over sites and directions: Zr 137 and Se 138. That leaves out the forces between an atom and its own copies, the nearest 3.8 Å away, so an atom that moved alone could be far faster. The root mean square of all the frequencies at Γ, with the three acoustic ones as zero, is 138 cm⁻¹."]}, "run_times": {"this_calculation": ["Our DFT code, r²SCAN+rVV10 finite-difference Γ-point phonons with their ground state (3 atoms, 320 k-points): 16 s on 16 vCPUs (AMD EPYC)."]}}